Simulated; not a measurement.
{"formula": "La5Ir2", "space_group": "C2/c", "property": "dilute substitutional solute", "of": {"solute": "Si"}, "method": {"name": "r²SCAN supercell, relaxed in a fixed cell and corrected for its strain", "program": "dft", "known_error": "In pure non-magnetic metals, plain r²SCAN missed 22 measured heats of solution by 0.13 eV on average and up to 0.5, 32 changes of volume by 0.6 Å³ and up to 3.8, with transition metals' the worst, and 18 bindings with a vacancy by 0.07 eV and up to 0.2, and all three heats at saturation were 0.3 to 0.7 eV too high; no compound was checked; no magnet was checked in this functional."}, "notes": ["One atom of Si took the place of one of Ir or La in a ferromagnetic supercell of 56 atoms that repeats every 10.1 Å, and the atoms were relaxed in the fixed cell. Each of four unlike sites was calculated.", "An element's sites are numbered in the order in which the structure lists them.", "The values leave out spin–orbit coupling."], "caution": "The crystal's structure or ground state is in some doubt; see the notes after the results.", "structure": {"cell": {"a": 17.014, "b": 6.845, "c": 7.393, "beta": 94.97}, "sites": [["La", "4e", 0, 0.0736, 0.25], ["La", "8f", 0.0912, 0.3935, 0.9095], ["La", "8f", 0.2157, 0.064, 0.3294], ["Ir", "8f", 0.1126, 0.2097, 0.5812]], "relaxed_in": "r²SCAN", "starting_structure": "a calculated one from the Materials Project"}, "values": {"replaces": "Ir", "heat_of_solution_from_its_element_eV": -1.47, "chemical_potential_of_the_replaced_atom_for_that_heat_from_its_element_eV": -2.08, "heat_of_solution_at_saturation_eV": 0.4, "change_of_volume_Å3_per_solute_atom": 4.9}, "ground_state": {"method": "r²SCAN", "program": "dft", "energy_above_hull_meV_per_atom": 0, "magnetic_order": "ferromagnetic", "kind_of_order_is_decided_in_this_method": false}, "notes_on_the_results": {"notes": ["Its heat of solution on Ir is −1.47 eV, counted from Si (space group Fd-3m), so dissolving it gives off heat. That is for the growth of the host that favours the solute most, with a chemical potential, counted from the element at 0 K, of −2.08 eV for Ir, in equilibrium with solid La₃Ir from the Materials Project. The heat would be −0.05 eV on La2, 0.09 eV on La3 and 0.43 eV on La1, in the growth that favours each. So those differences needn't be site preferences. The Si prefers the site of Ir to that of La2 by 1.47 eV where the host is grown poorest in Ir, and the site of Ir to that of La2 by 1.30 eV where it is poorest in La. At saturation the heat on Ir is 0.40 eV, with chemical potentials, counted from the elements at 0 K, of −1.87 eV for Si and −2.08 eV for Ir, in equilibrium with solid La₃Ir from the Materials Project and solid La₅IrSi₂ (structure by analogy). That heat depends on how stable solid La₅IrSi₂ really is, for which only a predicted structure was used. The higher the heat at saturation, the less dissolves.", "With the Si on Ir, relaxing moves the nearest atoms: 7 La by between 0.06 Å inwards and 0.30 Å outwards. The Si ends 0.14 Å off the site, and as nearest neighbours has 8 La at 3.03 to 3.42 Å. By the cell's stress and the host's bulk modulus, each atom of Si would swell the crystal by 4.9 Å³, or 16% of a mean atom's volume. The Si has next to no moment. It changes the crystal's net moment by −0.15 μB.", "On La3 the Si would change the volume by −19.4 Å³, ends 0.52 Å off the site, and has 2 Ir at 2.45 to 2.63 Å. On La1 it would change the volume by −12.1 Å³, ends 0.56 Å off the site, and has 3 Ir at 2.43 to 2.58 Å.", "With the Si on La2, a check fails. One Ir lies 9.5 Å away, about as far as the supercell reaches, yet its bond to one La, which is 6.2 Å from the defect, goes from 3.32 to 3.64 Å. So the distortion may be that of the defect and its copies together, and a lone one's may differ. That bears only on a much dearer site's figure.", "No site between the atoms was calculated. Each cell was relaxed again after the Si had been pushed 0.3 Å off its place, so that no symmetry could hold it. That lowered the cell's energy by 0.05 eV for the lone Si on La1, and the results above are for that form. A lower form may still have been missed. Zero-point motion and the entropy of vibrations are left out.", "The remaining notes are on the crystal's structure and ground state.", "The magnetic order is undecided, since the lowest states are too close to rank with confidence. DFT often gives a metal weak moments that the real one lacks, so this one's may not be real."]}, "run_times": {"this_property": ["Choice of a supercell: 2 s on 16 vCPUs (AMD EPYC).", "r²SCAN single point, 3 runs (14 atoms, 384 k-points, spin-polarised): 8.6 to 9.2 min each on 16 vCPUs (AMD EPYC), summing to 27 min.", "r²SCAN single point, 8 runs (56 atoms, 96 k-points, spin-polarised): 13 to 26 min each on 32 vCPUs (AMD EPYC), summing to 2.6 h.", "r²SCAN relaxation in a fixed cell, 13 runs (56 atoms, 12 k-points, spin-polarised): from 8.9 min (4 steps) to 27 min (12 steps) on 16 vCPUs (AMD EPYC), summing to 3.7 h.", "Together these used 149 vCPU-hours.", "Its runs, timed or not, include those on the perfect crystal, but not any shared ones behind its elements' energies and its competing phases."]}}